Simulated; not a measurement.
{"formula": "BaNiPuS3", "space_group": "Cmcm", "property": "magnetic ground state among collinear orders", "method": {"name": "r²SCAN", "program": "dft", "known_error": "On compounds of Ce, Yb and the actinides in our tests, it told rightly whether a magnet has a net moment or is an antiferromagnet in 29 of 41, and gave moments to 30 of 43 that have no magnetic order."}, "notes": ["The moments are spins alone, and a site's is that within a sphere whose radius is about 0.4 of its atom's shortest bond.", "A label such as S1 counts that element's sites, in the structure's order.", "The values with spin–orbit coupling rest on a further run, with no atom moved and the spins started along c. All the others leave it out. A small change in an actinide's spin doesn't show that the coupling matters little.", "The polarisation is averaged over about 0.1 eV.", "A partly filled 5f shell has several states in r²SCAN, and a calculation can end in one that is up to 0.1 eV per atom above the lowest, with another gap and another ranking of the magnetic orders. In our tests, r²SCAN's volumes for metals with moments on plutonium ran from 6% too small to 10% too large.", "The moments on plutonium are the spins alone, without the orbital moment, which opposes the spin and is usually as large or larger. The real moments on plutonium, and their order, may be quite different, and in many such metals they vanish. With five 5f electrons plutonium's real moment is about 1 μB at most, and with six it is zero, so a larger spin here doesn't mean a larger real moment.", "Without a U, r²SCAN can turn an insulating sulfide or selenide with moments into a metal, as r²SCAN did GaV₄S₈ in our tests, though most such metals had no gap in HSE06 either.", "r²SCAN can give a metal moments that are too large, or that the real one lacks, and can choose the wrong order."], "caution": "Some of these results are doubtful; see the notes after them.", "values": {"magnetic_order": "ferrimagnetic", "kind_of_order_is_decided_in_this_method": false, "net_moment_μB_per_formula_unit": 4.0, "magnetisation_T": 0.34, "site_moments_μB": {"Ni": -0.7, "Pu": 4.45, "S1": -0.09, "S2": -0.07}, "spin_polarisation_at_fermi_level_percent": 100, "whole_band_gap_of_the_insulating_spin_eV": 1.34, "with_spin_orbit": {"sizes_of_spin_moments_μB": {"Ni": 0.65, "Pu": 4.24}, "net_spin_moment_μB_per_formula_unit": 3.85}, "without_it_on_the_same_k_points": {"sizes_of_spin_moments_μB": {"Ni": 0.7, "Pu": 4.44}, "net_spin_moment_μB_per_formula_unit": 4.0}}, "structure": {"cell": {"a": 3.969, "b": 13.57, "c": 10.195}, "sites": [["Ba", "4c", 0, 0.2596, 0.25], ["Ni", "4c", 0, 0.5299, 0.25], ["Pu", "4a", 0, 0, 0], ["S", "4c", 0, 0.9386, 0.25], ["S", "8f", 0, 0.3682, 0.571]], "relaxed_in": "r²SCAN", "starting_structure": "a calculated one from the Open Quantum Materials Database"}, "ground_state": {"method": "r²SCAN", "program": "dft", "energy_above_hull_meV_per_atom": 0}, "notes_on_the_results": {"notes": ["By their coarse meshes of k-points, the list's energies can be several meV off.", "The magnetic order is undecided, since the lowest states are too close to rank with confidence. One of them has opposed spins and no net moment, and the values are for another. Spins are opposed in all of the Ni–Pu pairs at 3.26 Å and in none of the Ni–Ni pairs at 3.97 Å. The pairs that S bridges at over 140° are Pu–S–Pu at 5.10 Å (144°), all parallel.", "This is the lowest state found from 13 collinear starts. The list's distances and energies, per Ni or Pu atom, are from rougher runs with fewer k-points, on the structure relaxed from parallel spins. With the two compared states relaxed and with the full k-points, the lowest of them no longer lies lower. Some spins of a parallel start turned over by themselves, so there is no relaxed parallel state to compare with. The list leaves out further states, from +38 up.", "It is a half-metal, with its gap in the minority spin. DFT can miss strong correlation in the 5f bands of plutonium, so the real states at the Fermi level may be quite different."]}}